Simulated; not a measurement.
{"formula": "Eu3Mn2AmO8", "space_group": "Amm2", "property": "a calculation that gave no result", "of": {"calculation": "a sum over the Fermi surface"}, "method": {"name": "a sum over the Fermi surface, for the crystal as relaxed in r²SCAN+U (U = 1.7 eV on Mn)", "program": "dft"}, "notes": ["The remaining notes are on the crystal's structure and ground state.", "Nearly all the compounds of Am from which the hull is built are copies of like elements' compounds, so a missing competing phase is likelier than usual.", "r²SCAN can make the volume of a compound of divalent Eu 5% too small. It also binds trivalent Eu too weakly, by about 0.6 eV for each Eu atom beyond its usual error, in our test against measurement.", "A partly filled 5f shell has several states in r²SCAN, and a calculation can end in one that is up to 0.1 eV per atom above the lowest, with another gap and another ranking of the magnetic orders. In our tests against measurement, r²SCAN bound trivalent americium too weakly, by about 0.8 eV for each Am atom, and tetravalent by 0.4. So it can make americium divalent where it really isn't.", "The ground state's moments on americium are the spins alone, without the orbital moments that spin–orbit coupling brings. In trivalent americium, the usual kind, the orbital moment cancels the spin, so americium may really have no moment.", "r²SCAN+U can choose the wrong magnetic order, or give one to a crystal that really has none."], "caution": "The crystal's structure or ground state is in some doubt; see the notes after the results.", "structure": {"cell": {"a": 5.379, "b": 5.38, "c": 12.541}, "sites": [["Eu", "2a", 0, 0, 0.0006], ["Eu", "2a", 0, 0, 0.2866], ["Eu", "2b", 0.5, 0, 0.5], ["Mn", "2a", 0, 0, 0.6421], ["Mn", "2b", 0.5, 0, 0.1435], ["Am", "2b", 0.5, 0, 0.7855], ["O", "2a", 0, 0, 0.4694], ["O", "2a", 0, 0, 0.8175], ["O", "2b", 0.5, 0, 0.3175], ["O", "2b", 0.5, 0, 0.9656], ["O", "8f", 0.2506, 0.2495, 0.6435]], "relaxed_in": "r²SCAN+U (U = 1.7 eV on Mn)", "starting_structure": "a guess, made by putting other elements into another crystal's structure, with its cell estimated from like compounds, by learned potentials and a fit to DFT's volumes"}, "ground_state": {"method": "r²SCAN+U", "program": "dft", "energy_above_hull_meV_per_atom": 30, "magnetic_order": "antiferromagnetic", "kind_of_order_is_decided_in_this_method": false}, "notes_on_the_results": {"notes": ["It was stopped before it finished.", "The remaining notes are on the crystal's structure and ground state.", "Its Eu has a moment of about 6 μB, which marks it as trivalent, or nearly so. The real trivalent ion has no moment in its ground state, since its orbital moment, which is left out here, cancels its spin. r²SCAN+U also puts its one empty majority-spin 4f level at or just above the Fermi level, which closes any real gap or makes it far too narrow.", "r²SCAN puts europium's filled 4f states too high, which often closes a gap. In that functional the crystal's electrons nearly fill whole bands, so the real one may well be a semiconductor. r²SCAN puts the filled 5f levels of americium too high and the empty ones too low, which can close a gap.", "A further run with spin–orbit coupling ended with markedly other moments than the ground state's, which may or may not be the coupling's doing."]}, "run_times": {"this_calculation": ["r²SCAN+U single point with band energies, with its SCF unconverged, 53 runs (28 atoms, 252 k-points, spin-polarised): from 5.8 min to 32 min (both of those: bands at 297 k-points) on 16 vCPUs, summing to 11 h.", "r²SCAN+U single point with band energies, 24 runs (28 atoms, 252 k-points, spin-polarised): from 21 min (bands at 240 k-points) to 37 min (bands at 297 k-points) on 16 vCPUs (Intel Xeon), summing to 11 h.", "r²SCAN+U single point with band energies, 56 runs (28 atoms, 252 k-points, spin-polarised): from 9.2 min (bands at 297 k-points) to 49 min (bands at 115 k-points) on 32 vCPUs, summing to 23 h.", "BoltzTraP2, band interpolation and Boltzmann transport, 5 runs (28 atoms, 40 bands): from 11 s (273 irreducible k-points) to 46 s (1,782 irreducible k-points) on 4 vCPUs, summing to 1.7 min.", "Together these used 1081 vCPU-hours."]}}